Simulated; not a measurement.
{"property": "core-level binding energies and their shifts (XPS)", "surface": "amorphous HfO₂ with 6.7 OH per nm²", "species": "SO2 (sulfur dioxide), adsorbed whole. 1 of its O is bonded to 1 Hf of the surface; its S is bonded to 1 O of the surface. It accepts 1 hydrogen bond.", "structure_from": "r²SCAN+rVV10 in our DFT code relaxed it, after a search with a learned potential. It's the lowest structure found in which the adsorbate stays whole, and its reactions, which may lead lower, weren't searched for. In that functional it lies at -1.19 eV from the clean slab and the free adsorbate.", "slab": "The slab was cut from a glass that the learned potential PET-MAD-S 1.6 quenched from the melt, and that r²SCAN+rVV10 relaxed to zero stress. Its lower part is held, and carries three split water molecules. That potential placed the water, and annealed the slab, and r²SCAN+rVV10 then chose among several forms. Here its cell has 65 O, 28 Hf, 14 H and S in all, on 1.19 nm², which makes 0.84 of the added species per nm². This is one patch of 1.2 nm² of one glass, whose sites differ from each other and from other patches'.", "definition": "A binding energy is the energy that takes one electron out of that atom's core shell, with the other electrons relaxed and the nuclei held, as in the main line of an X-ray photoelectron spectrum (XPS). It counts from the clean face's vacuum level, with the substrate's own lines held where they are on the clean face, as spectra are aligned in practice. A measured spectrum counts from the sample's Fermi level, and so lies several eV lower, so it's the distances between the lines here, the substrate's included, that compare with one. A shift is this line less the other, so that a positive one is a higher binding energy. Its initial-state part is the change in the depth of the shell's Kohn–Sham level without a hole, and its final-state part is the rest, which is negative where the hole is better screened. Satellites, multiplets and vibrations are left out.", "method": "Plane-wave PAW DFT in VASP 6.6.1, in r²SCAN, HSE06 and PBEsol, all on that one structure, with a cutoff of 450 eV, real-space projectors, Gaussian smearing of 0.05 eV, the Γ point, and the Coulomb kernel cut off across the vacuum. The PAW files are O, Hf_sv_GW, H and S_GW. Each energy is the difference of two self-consistent total energies, with and without the hole (ΔSCF). The hole is spherical and has no spin, and the rest of the core is frozen. The runs have no spin. The electron leaves the slab. Our own classical correction turns the thin slab, with a hole in every cell, into a thick solid with one hole. It treats the hole as a charge in a layered dielectric (after Komsa and Pasquarello, Phys. Rev. Lett. 110, 095505, 2013), whose permittivity is the slab's own answer to a field in r²SCAN. With a hole the bands' fillings are held, with few or no empty bands, so VASP's warnings of too few bands and of their order are expected. The energy is minimised until a step gains under 3 meV, or for at most 16 steps (twice, if those still gain over 30), in PBEsol from the ground state's orbitals, and then in each other functional from the last one's. That aims at the state which grows out of the ground state, though where the hole pulls an empty level down, electrons can drift into it. Charges are Bader's, from critic2, and count the hole's own. They're only a rough guide to a shift, since a hole makes its atom's basin swell, and the border between two atoms of one element moves easily. So a species' gain of Bader electrons overstates what the hole draws from the slab, most of all where its atom is bonded to the surface. A bond here is a distance within about 0.4 Å of the sum of two covalent radii.", "scale": "The calculation gives only differences, so each functional is made to match one measured line of each element, which no shift depends on: S 2p3/2 at 170.2 eV in H2S gas (as given by Jolly, 1980); O 1s at 539.9 eV in H2O gas (as given by Ozaki et al., 2016); Hf 4f7/2 at 14.2 eV from the Fermi level in hafnium (as given by the X-Ray Data Booklet), with HSE06 made to match r²SCAN on HfCl4 gas instead. ", "known_errors": "Our lab check was on OH, water and small molecules on oxides, half of them on TiO₂. r²SCAN missed 14 measured shifts between two lines of one element in one sample by 0.30 eV on average, or 11% of their mean size (HSE06 by 0.31 eV and PBEsol by 0.29 eV), and by 1.1 at most, and had the right sign in 14 of the 14 of 0.2 eV or more. It missed 4 distances between lines of unlike elements by 0.34 eV on average, or 0.16% (HSE06 by 0.26 eV and PBEsol by 0.53 eV), and by 0.5 at most. That met our own marks. It had no case like this one, with such a species on this sort of substrate, so these values' errors may be larger. A transition metal's own line in a compound is less sure: r²SCAN missed 6 measured shifts of Ti, Cr, Fe and Co between gases by 0.45 eV on average, or 18% (HSE06 by 0.30 eV). The scale of Hf is set in a metallic crystal, and carries over to other materials less well. On such scales r²SCAN's binding energies of gases were off from measurements by -0.1 to +0.1 eV for Sn, -1.2 to -0.3 eV for Ti, -1.1 to -0.3 eV for Cr, +0.3 to +0.4 eV for Fe and +0.2 to +0.9 eV for Co (at most 0.3%), and no other element was tested. A distance between such a line and another element's has that error too, and shifts between like compounds should be surer. On the molecules by which we chose the PAW files, r²SCAN's shifts differed on average from those of all-electron PySCF, whose whole core relaxes, by 0.29 eV for S (6%; 6 molecules; 0.05 eV in the final-state part alone), 0.03 eV for O (2%; 8 molecules; 0.05 eV in the final-state part alone) and 0.04 eV for Hf (2%; 3 molecules; 0.25 eV in the final-state part alone). In tests on a few insulators and semiconductors, a line moved by 0.03 eV on average and 0.16 at most with the holes twice as far apart, at the same coverage (21 holes, in PBEsol); by 0.03 eV on average and 0.10 at most with a thicker slab (9 holes, in PBEsol); by 0.01 eV on average and 0.08 at most with a finer k-mesh (15 holes, in PBEsol); by 0.03 eV on average and 0.13 at most with a cutoff of 600 eV and exact projectors (9 holes, in r²SCAN). Between our thin slabs of one compound, the distance of the substrate's own lines from each other varies by up to about 0.4 eV (0.7 in SrTiO₃). No shift of a surface species from a free molecule was checked against measurements, and such a one also has the error of the face's vacuum level. The lines are for this coverage, and include the field of the species in the other cells. In three PBEsol tests outside metals, a quarter of the coverage moved a line by 0.14 to 0.37 eV, or 14 to 27% of the species' change to the vacuum level. A line also depends on its structure: bonds 0.02 Å shorter moved one molecule's Hf 4f by 0.22 eV.", "substrate": {"about": "Its own lines are of a hole on one atom near the clean slab's middle, which is only 6 Å under its outermost atoms, moved by their initial-state shifts to the mean of that element's atoms there.", "binding_energy_eV": {"Hf 4f7/2": {"r²SCAN": 20.53, "HSE06": 20.5, "PBEsol": 20.19}, "O 1s": {"r²SCAN": 534.35, "HSE06": 534.35, "PBEsol": 534.51}}, "standard_deviation_of_those_atoms'_levels_in_r²SCAN_eV": {"Hf": 0.2, "O": 0.3}, "electronic_permittivity_in_the_slab's_middle_in_r²SCAN": 4.4, "change_of_the_vacuum_level_from_the_clean_face's_in_r²SCAN_eV": 0.83}, "lines": [{"line": "S 2p3/2", "atom": "S1", "which_is": "S in SO2, bonded to 2 O, and to O of the surface", "atoms_like_it_with_itself": 1, "bond_lengths_ang": {"O": [1.47, 1.53], "surface O": [1.68]}, "height_over_the_clean_face's_outermost_heavy_atom_ang": -0.9, "binding_energy_eV": {"r²SCAN": 171.21, "HSE06": 171.44, "PBEsol": 170.96}, "shifts": [{"from": "free SO2's S bonded to 2 O", "eV": {"r²SCAN": -3.54, "HSE06": -3.52, "PBEsol": -3.57}, "initial-state_part_in_r²SCAN_eV": -1.33, "final-state_part_in_r²SCAN_eV": -2.21}], "in_r²SCAN": {"bader_charge_without_and_with_the_hole_e": [2.45, 1.98], "species'_gain_of_bader_electrons_with_the_hole": 0.58, "correction_for_the_hole's_images_already_included_eV": 2.63}}, {"line": "O 1s", "atom": "O2", "which_is": "O in SO2, bonded to S, and to Hf of the surface", "atoms_like_it_with_itself": 1, "bond_lengths_ang": {"S": [1.53], "surface Hf": [2.2]}, "height_over_the_clean_face's_outermost_heavy_atom_ang": -1.1, "binding_energy_eV": {"r²SCAN": 535.65, "HSE06": 535.65, "PBEsol": 535.73}, "shifts": [{"from": "the substrate's own line", "eV": {"r²SCAN": 1.3, "HSE06": 1.3, "PBEsol": 1.22}, "initial-state_part_in_r²SCAN_eV": 0.55, "final-state_part_in_r²SCAN_eV": 0.75}, {"from": "free SO2's O bonded to S", "eV": {"r²SCAN": -4.22, "HSE06": -4.19, "PBEsol": -4.2}, "initial-state_part_in_r²SCAN_eV": -2.3, "final-state_part_in_r²SCAN_eV": -1.92}], "in_r²SCAN": {"bader_charge_without_and_with_the_hole_e": [-1.33, -0.77], "species'_gain_of_bader_electrons_with_the_hole": 0.31, "correction_for_the_hole's_images_already_included_eV": 2.63}}, {"line": "O 1s", "atom": "O3", "which_is": "O in SO2, bonded to S", "atoms_like_it_with_itself": 1, "bond_lengths_ang": {"S": [1.47]}, "hydrogen_bonds": ["accepted from O, 1.76 Å from the H"], "height_over_the_clean_face's_outermost_heavy_atom_ang": -0.2, "binding_energy_eV": {"r²SCAN": 535.63, "HSE06": 535.61, "PBEsol": 535.72}, "shifts": [{"from": "the substrate's own line", "eV": {"r²SCAN": 1.28, "HSE06": 1.26, "PBEsol": 1.2}, "initial-state_part_in_r²SCAN_eV": 0.37, "final-state_part_in_r²SCAN_eV": 0.91}, {"from": "free SO2's O bonded to S", "eV": {"r²SCAN": -4.24, "HSE06": -4.24, "PBEsol": -4.22}, "initial-state_part_in_r²SCAN_eV": -2.48, "final-state_part_in_r²SCAN_eV": -1.76}], "in_r²SCAN": {"bader_charge_without_and_with_the_hole_e": [-1.32, -0.75], "species'_gain_of_bader_electrons_with_the_hole": 0.31, "correction_for_the_hole's_images_already_included_eV": 2.7}}, {"line": "O 1s", "atom": "O4", "which_is": "surface O bonded to 3 Hf, and to S of the species", "atoms_like_it_with_itself": 1, "bond_lengths_ang": {"Hf": [2.31, 2.31, 2.48], "species S": [1.68]}, "height_over_the_clean_face's_outermost_heavy_atom_ang": -2.5, "binding_energy_eV": {"r²SCAN": 535.82, "HSE06": 535.83, "PBEsol": 535.88}, "shifts": [{"from": "the substrate's own line", "eV": {"r²SCAN": 1.47, "HSE06": 1.48, "PBEsol": 1.37}, "initial-state_part_in_r²SCAN_eV": 1.27, "final-state_part_in_r²SCAN_eV": 0.2}], "in_r²SCAN": {"bader_charge_without_and_with_the_hole_e": [-1.3, -0.79], "correction_for_the_hole's_images_already_included_eV": 2.52}}, {"line": "Hf 4f7/2", "atom": "Hf5", "which_is": "surface Hf bonded to 6 O, and to O of the species", "atoms_like_it_with_itself": 1, "bond_lengths_ang": {"O": [2.0, 2.09, 2.13, 2.15, 2.23, 2.48], "species O": [2.2]}, "height_over_the_clean_face's_outermost_heavy_atom_ang": -3.0, "binding_energy_eV": {"r²SCAN": 20.92, "HSE06": 20.93, "PBEsol": 20.56}, "shifts": [{"from": "the substrate's own line", "eV": {"r²SCAN": 0.39, "HSE06": 0.43, "PBEsol": 0.37}, "initial-state_part_in_r²SCAN_eV": 0.29, "final-state_part_in_r²SCAN_eV": 0.1}], "in_r²SCAN": {"bader_charge_without_and_with_the_hole_e": [2.64, 2.77], "correction_for_the_hole's_images_already_included_eV": 2.43}}], "agreement_of_the_functionals": {"shifts_whose_sign_they_agree_on": 7, "shifts_whose_sign_they_disagree_on": 0, "their_mean_span": "0.06 eV, or 3% of the shifts' mean size"}, "clean_face's_top_atoms'_binding_energies_in_r²SCAN_eV": ["O bonded to H and 2 Hf, 2.6 Å deep: 535.39", "O bonded to H and 2 Hf, 1.3 Å deep: 536.52", "Hf bonded to 6 O, 3.3 Å deep: 20.79", "O bonded to H and Hf, 1.5 Å deep: 535.20", "Hf bonded to 7 O, 3.3 Å deep: 20.74", "O bonded to 3 Hf, 3.4 Å deep: 534.43", "O bonded to 4 Hf, 3.5 Å deep: 533.94", "O bonded to 4 Hf, 3.2 Å deep: 534.44"], "structure": {"about": "In Å, with z along the outward normal. The atoms with lines are numbered, and the rest of the species and the slab's nearest atoms follow.", "cell_ang": [[11.045, 0.0, 0.0], [-0.301, 10.819, 0.0], [0.0, 0.0, 24.0]], "atoms": ["S1 0.00 0.00 0.00", "O2 0.38 -1.47 -0.16", "O3 1.07 0.70 0.73", "O4 0.27 0.36 -1.62", "Hf5 1.38 -1.81 -2.09", "H 2.11 1.78 -0.17", "O 2.58 -3.34 -2.56", "O 2.28 -0.38 -3.32", "O 0.14 -3.52 -1.82", "O 2.90 -1.90 -0.58", "O -0.26 -1.57 -3.60", "H 2.62 -1.54 0.27", "Hf 1.69 1.67 -2.90", "Hf -1.61 0.10 -2.94", "O -0.17 1.38 -3.87", "O 2.57 2.11 -0.97", "O -2.05 2.03 -2.23", "H 1.06 -4.39 0.13", "O -2.27 -1.63 -1.98", "Hf -1.44 -3.32 -3.00", "O 0.96 -7.28 -2.55", "Hf 3.63 -3.95 -0.73", "Hf 1.26 -5.19 -2.43", "O 1.73 -4.89 -0.34"]}, "run_times": ["the ground state of a slab in VASP, in PBEsol and then r²SCAN and then HSE06, with its answer to a field (108 atoms): 1,921 s on 16 vCPUs (AMD EPYC).", "a core hole of a slab in VASP, in PBEsol and then r²SCAN and then HSE06, 5 runs (108 atoms): 1,169 to 1,541 s each on 16 vCPUs (AMD EPYC, Intel Xeon)."]}